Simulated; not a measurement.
{"formula": "CaGeO3", "space_group": "Pnma", "property": "the elastic constants, and the bulk, shear and Young's moduli", "method": {"name": "small strains, starting from the crystal as relaxed in vdW-DF-cx", "program": "VASP 6.6.1", "run_in": "vdW-DF-cx", "as_run": ["VASP strained the relaxed crystal, in vdW-DF-cx."], "in_general": "The cell is strained slightly along each independent direction, its atoms are relaxed, and the elastic constants are read from the stresses, in the ground state's own method and magnetic order. The moduli are Hill's means for a dense polycrystal at 0 K. They say how a perfect crystal gives at first, and nothing of when it yields or breaks. Our DFT code, VASP or ABINIT gives the forces and stresses, and our own scripts fit the constants to them. Outside our DFT code they also relax the atoms, and they correct VASP's stress for its cutoff."}, "notes": ["VASP strained the relaxed crystal, in vdW-DF-cx."], "structure": {"cell": {"a": 5.309, "b": 7.466, "c": 5.27}, "sites": [["Ca", "4c", 0.04, 0.25, 0.4916], ["Ge", "4a", 0, 0, 0], ["O", "4c", 0.4856, 0.25, 0.5735], ["O", "8d", 0.2119, 0.5382, 0.7106]], "relaxed_in": "vdW-DF-cx", "starting_structure": "a calculated one from the Materials Project"}, "values": {"bulk_modulus_in_GPa": 181, "shear_modulus_in_GPa": 106, "Young's_modulus_in_GPa": 267}, "notes_on_the_results": {"notes": ["Elastic constants in GPa (atoms relaxed under strains of about 1%, x along a and y in the plane of a and b): C₁₁ = 307, C₁₂ = 113, C₁₃ = 108, C₂₂ = 309, C₂₃ = 129, C₃₃ = 312, C₄₄ = 119, C₅₅ = 90.7, C₆₆ = 137.", "A polycrystal, by Hill's mean: bulk modulus 181 GPa, shear modulus 106 GPa, Young's modulus 267 GPa, Poisson's ratio 0.25."]}, "run_times": {"this_calculation": ["The learned potential PET-OMat, finite-difference Hessian to precondition DFT's relaxation, 7 runs (20 atoms): 10 to 13 s each on 4 vCPUs (AMD EPYC), summing to 82 s.", "VASP, vdW-DF-cx relaxation in a fixed cell for the elastic constants, 7 runs (20 atoms, 96 k-points): from 2.6 min (2 steps) to 4.2 min (3 steps) on 32 vCPUs, summing to 27 min.", "Together these used 14 vCPU-hours."]}}